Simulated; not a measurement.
{"formula": "BeAlSiO4(OH)", "space_group": "P2_1/c", "property": "the electronic and static permittivities, Born charges and optical vibrations at Γ", "method": {"name": "the dielectric response, starting from the crystal as relaxed in B3LYP", "program": "our DFT code", "run_in": "B3LYP", "as_run": ["Our DFT code calculated the response to a field and the vibrations at Γ by perturbation theory in B3LYP, for the relaxed crystal. The force constants come from a coarser k-mesh than usual, and are corrected by the change that r²SCAN shows between the two."], "by_quantity": ["birefringence: B3LYP, of the electrons alone, at long wavelengths; in size", "refractive index: B3LYP, of the electrons alone, at long wavelengths"], "in_general": "Perturbation theory gives the electronic permittivity and, except in most magnets, the Born charges. Where it can't take the ground state's functional, another stands in. Harmonic vibrations give the ions' part. Against measurements, r²SCAN's electronic permittivity was typically 5% off (HSE06's 2%), at worst 31% high or 66% low, and the top frequency 3%. Across 120 crystals, r²SCAN's static permittivity was typically 4% off below 20, and 21% above. Our DFT code gives the electrons' response and force constants. A repeat uses VASP. Our own scripts take slopes where runs give only forces or Berry phases, impose symmetry and sum rules, find the modes, and apply Gonze and Lee's formulas."}, "notes": ["Our DFT code calculated the response to a field and the vibrations at Γ by perturbation theory in B3LYP, for the relaxed crystal. The force constants come from a coarser k-mesh than usual, and are corrected by the change that r²SCAN shows between the two."], "values": {"electronic_permittivity": 2.67, "static_permittivity": 6.6, "refractive_index": 1.634, "birefringence": 0.019, "lowest_optical_vibration_at_Γ_in_cm⁻¹": 93, "highest_vibration_at_Γ_without_the_longitudinal_shift_in_cm⁻¹": 3774, "highest_vibration_at_Γ_with_the_longitudinal_shift_in_cm⁻¹": 3774}, "structure": {"cell": {"a": 4.659, "b": 14.439, "c": 4.803, "beta": 100.42}, "sites": [["Be", "4e", 0.0438, 0.1989, 0.3244], ["Al", "4e", 0.4565, 0.5552, 0.2496], ["H", "4e", 0.5105, 0.2037, 0.4718], ["Si", "4e", 0.0363, 0.6008, 0.6779], ["O", "4e", 0.0216, 0.6999, 0.8437], ["O", "4e", 0.152, 0.6238, 0.3815], ["O", "4e", 0.2651, 0.5341, 0.8822], ["O", "4e", 0.2858, 0.0522, 0.9005], ["O", "4e", 0.3773, 0.1673, 0.3393]], "relaxed_in": "B3LYP", "starting_structure": "a measured one from the Crystallography Open Database"}, "notes_on_the_results": {"notes": ["Electronic permittivity ε∞, with the ions held: 2.66 along b, and from 2.64 to 2.71 in the plane of a and c, with a mean of 2.67. Well below the gap and above the vibrations, the mean gives a refractive index of 1.634, and the birefringence is 0.019.", "Born charges in e, as means over directions, with their range over an element's sites: Be +1.90, Al +3.07, H +0.47, Si +3.23, O −1.85 to −1.41.", "Static permittivity, with the ions free and the cell held: 6.60 along b, and from 5.93 to 7.35 in the plane of a and c, with a mean of 6.63. Of the 3.96 that the ions add to the mean, 0.64 comes from the vibration at 388 cm⁻¹ (kinetic energy 67% O and 25% Al). The lowest vibration that adds 0.1 or more is at 365 cm⁻¹ (42% O, 28% Al and 26% Si), and adds 0.18. The polar vibrations' mean frequency, weighted by what each adds and taken over inverse squares, is 493 cm⁻¹. That leaves out those under 311 cm⁻¹, which together add only 0.04.", "Optical vibrations at Γ, without the longitudinal shift, run from 93 to 3774 cm⁻¹, and number 105. The lowest one's kinetic energy is 54% O, 22% Al and 20% Si, and the highest one's 94% H. With the field that a long polar wave brings, the highest frequency in any direction is 3774 cm⁻¹."]}, "run_times": {"this_calculation": ["Our DFT code, B3LYP DFPT Γ-point phonons with their ground state (36 atoms, 16 k-points): 38 min on 16 vCPUs (AMD EPYC).", "Our DFT code, r²SCAN DFPT Γ-point phonons with their ground state, 2 runs (36 atoms): 57 s (30 k-points) and 87 s (16 k-points) on 16 vCPUs (Intel Xeon).", "Our DFT code, B3LYP single point (36 atoms, 10 k-points): 10 s on 16 vCPUs (AMD EPYC).", "Our DFT code, B3LYP DFPT permittivity and Born charges with their ground state (36 atoms, 10 k-points): 3.5 min on 16 vCPUs (Intel Xeon).", "Together these used 12 vCPU-hours."]}}